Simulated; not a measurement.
{"formula": "FeSc2TiO6", "space_group": "P1", "property": "magnetic ordering temperature, exchange couplings and magnons", "method": {"name": "r²SCAN+U (U = 2.5 eV on Fe and 1.4 eV on Ti) fit to collinear orders' energies, with a classical Monte Carlo", "program": "The DFT code and UppASD 6.0.2", "known_error": "On oxides and fluorides with a U it was mostly too low, and came within a quarter of the measured ordering temperature for 7 of 9 in our first test but only 1 of 11 in a second, where it gave 0.1 to 2 times the measured one, and it was far too high for a ferromagnetic iodide."}, "notes": ["These values belong to the calculated collinear order, which may well not be the real one, and another order would have others.", "The couplings are from the energies of collinear orders, with the relaxed crystal held. 38 runs were made, in cells of up to 40 atoms. The k-meshes have 24 to 60 points.", "The model leaves out anisotropy, which can hold a collinear order against a small gain.", "The Curie–Weiss temperature is much rougher than an ordering temperature, and can have the wrong sign where couplings compete.", "A coupling's neighbours are the number of such pairs that an atom of its first site has, on average.", "With the same couplings, quantum spins S would have mean-field and Curie–Weiss temperatures (S + 1)/S times as large as these classical ones.", "With a U the couplings and magnons may still be too strong. Classical spins order too low, which can hide that in the temperature.", "The remaining notes are on the crystal's structure and ground state.", "In our tests on oxides, the gap in r²SCAN with a U missed measured ones by 0.5 eV on average, and was about as often too wide as too narrow.", "r²SCAN+U can choose the wrong magnetic order, or give one to a crystal that really has none."], "caution": "Some of these results are doubtful; see the notes after them.", "values": {"neel_temperature_K": null, "mean_field_temperature_K": null, "curie_weiss_temperature_K": -1.4, "model_keeps_the_order": false, "magnon_bandwidth_meV": null, "mean_spins_with_what_they_induce_μB": {"Fe": 4.0}, "chief_couplings": [{"pair": "Fe–Fe", "distance_Å": 5.23, "neighbours": 2, "spins": "opposed", "J_meV": -0.07}, {"pair": "Fe–Fe", "distance_Å": 5.23, "neighbours": 2, "spins": "parallel", "J_meV": 0.07}, {"pair": "Fe–Fe", "distance_Å": 5.26, "neighbours": 2, "spins": "opposed", "J_meV": 0.04}, {"pair": "Fe–Fe", "distance_Å": 5.55, "neighbours": 2, "spins": "opposed", "J_meV": -0.15}, {"pair": "Fe–Fe", "distance_Å": 5.55, "neighbours": 2, "spins": "parallel", "J_meV": -0.03}, {"pair": "Fe–Fe", "distance_Å": 5.62, "neighbours": 2, "spins": "parallel", "J_meV": 0.05}, {"pair": "Fe–Fe", "distance_Å": 7.55, "neighbours": 2, "spins": "opposed", "J_meV": -0.11}, {"pair": "Fe–Fe", "distance_Å": 7.68, "neighbours": 2, "spins": "opposed", "J_meV": -0.06}, {"pair": "Fe–Fe", "distance_Å": 7.72, "neighbours": 2, "spins": "opposed", "J_meV": 0.08}, {"pair": "Fe–Fe", "distance_Å": 9.04, "neighbours": 2, "spins": "opposed", "J_meV": 0.0}, {"pair": "Fe–Fe", "distance_Å": 9.08, "neighbours": 2, "spins": "opposed", "J_meV": 0.0}, {"pair": "Fe–Fe", "distance_Å": 9.11, "neighbours": 2, "spins": "parallel", "J_meV": 0.0}, {"pair": "Fe–Fe", "distance_Å": 9.2, "neighbours": 4, "spins": "parallel", "J_meV": 0.0}, {"pair": "Fe–Fe", "distance_Å": 9.27, "neighbours": 2, "spins": "parallel", "J_meV": 0.0}, {"pair": "Fe–Fe", "distance_Å": 9.29, "neighbours": 2, "spins": "opposed", "J_meV": 0.0}]}, "structure": {"cell": {"a": 5.223, "b": 5.236, "c": 5.545, "alpha": 117.22, "beta": 90.99, "gamma": 119.59}, "sites": [["Fe", "1a", 0, 0, 0], ["Sc", "1a", 0.2163, 0.4323, 0.6403], ["Sc", "1a", 0.7182, 0.436, 0.14], ["Ti", "1a", 0.5098, 0.0167, 0.5169], ["O", "1a", 0.1431, 0.5616, 0.3366], ["O", "1a", 0.3226, 0.2151, 0.8153], ["O", "1a", 0.4086, 0.196, 0.3259], ["O", "1a", 0.6124, 0.9241, 0.8226], ["O", "1a", 0.7854, 0.9231, 0.3365], ["O", "1a", 0.8976, 0.4973, 0.8127]], "relaxed_in": "r²SCAN+U (U = 2.5 eV on Fe and 1.4 eV on Ti)", "starting_structure": "a calculated one from the Alexandria database"}, "ground_state": {"method": "r²SCAN+U", "program": "dft", "energy_above_hull_meV_per_atom": 24, "magnetic_order": "antiferromagnetic"}, "notes_on_the_results": {"notes": ["Some of its fitted couplings may be false, so none of these values can be relied on.", "They are fitted to E = −Σ J e·e over pairs of unit vectors, so a positive J favours parallel spins. There are 16 couplings, out to 9.3 Å, which take in those of longer bonds. The fit misses the energies by 0.00 meV per spin, where those energies span 0.58 meV per spin.", "All of one atom's couplings add up to: Fe +0.75 meV. In such a sum each counts as positive where it favours this order. In the model, parallel spins lie 0.56 meV per spin above this order, with the structure held.", "Cooled in UppASD, the model ends in a spiral or canted state, 0.13 meV per spin below this order. That gain is 26.5% of the cooled state's energy. In that state the Fe–Fe pairs at 5.23 Å that are opposed in this order have a mean cosine of −0.32, and the Fe–Fe pairs at 7.72 Å that are opposed in this order have a mean cosine of +0.95.", "In a classical Monte Carlo (UppASD) the cooled state orders at 2.9 K, against 3.9 K in mean field. Since that state isn't the collinear order that was calculated, neither of its temperatures is given as a value.", "The fit has strong couplings of opposite signs at about 7.7 Å. They may stand in for a longer bond that it lacks, in which case its ordering temperature and magnons may be far off."]}, "run_times": {"this_property": ["r²SCAN+U single point, 38 runs (spin-polarised): from 15 s (20 atoms, 48 k-points) to 56 s (40 atoms, 24 k-points) on 16 vCPUs (AMD EPYC), summing to 18 min.", "UppASD, classical Heisenberg Monte Carlo temperature scan with the model's ground state (2 spins and 32 couplings per cell, supercells of some thousands of spins): 47 s on 16 vCPUs (AMD EPYC).", "Together these used 5.0 vCPU-hours."]}}